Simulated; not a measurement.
{"series": "Binding of L, with a charge of −1, to give Au(III) with 1 × L, at a net charge of +2", "what_changes": "the ligand L", "about": "These values are gathered from the members' own records, and the series may have further members that aren't given here. A pair of members is compared in the methods that have both. The methods disagree on it if two put it in opposite orders, each by more than any stated margin, and it's otherwise too close to tell if one is within that margin. Signs are counted likewise. A percentage is null where the mean size is within the margin. Agreement between methods doesn't show that they're right.", "quantities": [{"quantity": "log₁₀ K of binding, with 12 outer waters", "methods_and_checks": ["Single points in def2-TZVPD and SMD water, with any CCSD(T) in a local approximation (DLPNO) and near its basis limit, on B3LYP-D4's structures and vibrations of the lowest forms that a learned potential proposed, at 25 °C. Any CCSD(T) has ωB97M-V's outer waters. All methods share their arrangements, which scatter by about 6 kJ/mol a solute, so small differences between members may be chance. Against 553 binding constants that were measured, or follow from measured constants, ωB97M-V's values with 12 outer waters were 2.5 powers of ten off on average (50% of their mean size), with a mean error of +1.8. The other methods' average misses were: PBE0-D3(BJ) 3.3, r²SCAN-D4 2.9, CCSD(T) 2.5 (on 131). Between like-charged cases that differ only in the ion or the ligand, the 2741 changes were off by 67% of their measured mean size, and 92% of the 1754 of a power of ten or more had the right sign. Within one oxidation state, the 2708 changes were off by 67% of their measured mean size, and 92% of the 1736 of a power of ten or more had the right sign. The check of ωB97M-V, whose marks were 2 powers of ten, 50% and 85%, was missed."], "members": [{"member": "1,2,4-triazole, as C₂H₂N₃⁻", "note": "[Au(H₂O)₄]³⁺ + C₂H₂N₃⁻ ⇌ [Au(C₂H₃N₃)(OH)(H₂O)₂]²⁺ + H₂O.", "ωB97M-V": 21.3, "PBE0-D3(BJ)": 20.4, "r²SCAN-D4": 19.2, "CCSD(T)": 23.8}, {"member": "5-aminotetrazolate, as CH₂N₅⁻", "note": "[Au(H₂O)₄]³⁺ + CH₂N₅⁻ ⇌ [Au(CH₃N₅)(OH)(H₂O)₂]²⁺ + H₂O.", "ωB97M-V": 17.8, "PBE0-D3(BJ)": 16.8, "r²SCAN-D4": 16.1, "CCSD(T)": 19.3}, {"member": "acetate, as C₂H₃O₂⁻", "note": "[Au(H₂O)₄]³⁺ + C₂H₃O₂⁻ ⇌ [Au(C₂H₃O₂)(H₂O)₃]²⁺ + H₂O.", "ωB97M-V": 4.8, "PBE0-D3(BJ)": 5.3, "r²SCAN-D4": 4.6}, {"member": "acetylacetonate, as C₅H₇O₂⁻", "note": "[Au(H₂O)₄]³⁺ + C₅H₇O₂⁻ ⇌ [Au(C₅H₇O₂)(H₂O)₃]²⁺ + H₂O. Its record lists a doubt.", "ωB97M-V": 24.1, "PBE0-D3(BJ)": 22.6, "r²SCAN-D4": 19.7, "CCSD(T)": 27.8}, {"member": "benzotriazole, as C₆H₄N₃⁻", "note": "[Au(H₂O)₄]³⁺ + C₆H₄N₃⁻ ⇌ [Au(C₆H₅N₃)(OH)(H₂O)₂]²⁺ + H₂O.", "ωB97M-V": 19.7, "PBE0-D3(BJ)": 18.6, "r²SCAN-D4": 16.9, "CCSD(T)": 22.3}, {"member": "bromide, as Br⁻", "note": "[Au(H₂O)₄]³⁺ + Br⁻ ⇌ [AuBr(H₂O)₃]²⁺ + H₂O.", "ωB97M-V": 10.8, "PBE0-D3(BJ)": 11.9, "r²SCAN-D4": 9.9, "CCSD(T)": 15.5}, {"member": "chloride, as Cl⁻", "note": "[Au(H₂O)₄]³⁺ + Cl⁻ ⇌ [AuCl(H₂O)₃]²⁺ + H₂O.", "ωB97M-V": 8.4, "PBE0-D3(BJ)": 8.5, "r²SCAN-D4": 7.6, "CCSD(T)": 12.5}, {"member": "glycinate, as C₂H₄NO₂⁻", "note": "[Au(H₂O)₄]³⁺ + C₂H₄NO₂⁻ ⇌ [Au(C₂H₅NO₂)(OH)(H₂O)₂]²⁺ + H₂O. Its record lists a doubt.", "ωB97M-V": 19.4, "PBE0-D3(BJ)": 18.8, "r²SCAN-D4": 17.2, "CCSD(T)": 23.8}, {"member": "imidazole, as C₃H₃N₂⁻", "note": "[Au(H₂O)₄]³⁺ + C₃H₃N₂⁻ ⇌ [Au(C₃H₄N₂)(OH)(H₂O)₂]²⁺ + H₂O.", "ωB97M-V": 31.3, "PBE0-D3(BJ)": 30.4, "r²SCAN-D4": 29.1, "CCSD(T)": 34.5}, {"member": "nitrate, as NO₃⁻", "note": "[Au(H₂O)₄]³⁺ + NO₃⁻ ⇌ [Au(NO₃)(H₂O)₃]²⁺ + H₂O.", "ωB97M-V": 0.6, "PBE0-D3(BJ)": 2.3, "r²SCAN-D4": 3.0, "CCSD(T)": 4.7}, {"member": "pyrazole, as C₃H₃N₂⁻", "note": "[Au(H₂O)₄]³⁺ + C₃H₃N₂⁻ ⇌ [Au(C₃H₄N₂)(OH)(H₂O)₂]²⁺ + H₂O.", "ωB97M-V": 27.2, "PBE0-D3(BJ)": 25.5, "r²SCAN-D4": 24.0, "CCSD(T)": 29.7}], "agreement": {"margin": 0.5, "all methods": {"on_each_member's_sign": {"agree": 11, "disagree": 0}, "on_each_pair's_order": {"agree": 52, "disagree": 0, "too_close_to_tell": 3}}, "PBE0-D3(BJ) against ωB97M-V": {"on_each_member's_sign": {"agree": 11, "disagree": 0}, "on_each_pair's_order": {"agree": 54, "disagree": 0, "too_close_to_tell": 1}, "mean_difference": -0.391, "mean_absolute_difference_as_percent_of_the_mean_size": 6.0, "mean_absolute_difference_in_changes_between_members_as_percent_of_their_mean_size": 11.1}, "r²SCAN-D4 against ωB97M-V": {"on_each_member's_sign": {"agree": 11, "disagree": 0}, "on_each_pair's_order": {"agree": 53, "disagree": 0, "too_close_to_tell": 2}, "mean_difference": -1.65, "mean_absolute_difference_as_percent_of_the_mean_size": 12.4, "mean_absolute_difference_in_changes_between_members_as_percent_of_their_mean_size": 17.6}, "CCSD(T) against ωB97M-V": {"on_each_member's_sign": {"agree": 10, "disagree": 0}, "on_each_pair's_order": {"agree": 43, "disagree": 0, "too_close_to_tell": 2}, "mean_difference": 3.33, "mean_absolute_difference_as_percent_of_the_mean_size": 18.4, "mean_absolute_difference_in_changes_between_members_as_percent_of_their_mean_size": 11.4}}}, {"quantity": "log₁₀ K of binding, with no outer waters", "methods_and_checks": ["Single points in def2-TZVPD and SMD water, with any CCSD(T) in a local approximation (DLPNO) and near its basis limit, on B3LYP-D4's structures and vibrations of the lowest forms that a learned potential proposed, at 25 °C. Each species' form was chosen by ωB97M-V, allowing for outer waters, and so needn't be its lowest without them, or in another method. Against 553 binding constants that were measured, or follow from measured constants, ωB97M-V's values with no outer waters were 9.3 powers of ten off on average (185% of their mean size), with a mean error of +9.3. The other methods' average misses were: PBE0-D3(BJ) 10.0, r²SCAN-D4 10.1, LC-ωPBE-D3(BJ) 10.4, CCSD(T) 9.1 (on 188). Between like-charged cases that differ only in the ion or the ligand, the 2741 changes were off by 121% of their measured mean size, and 93% of the 1754 of a power of ten or more had the right sign. Within one oxidation state, the 2708 changes were off by 120% of their measured mean size, and 93% of the 1736 of a power of ten or more had the right sign. The check of ωB97M-V, whose marks were 2 powers of ten, 50% and 85%, was missed."], "members": [{"member": "1,2,4-triazole, as C₂H₂N₃⁻", "note": "[Au(H₂O)₄]³⁺ + C₂H₂N₃⁻ ⇌ [Au(C₂H₃N₃)(OH)(H₂O)₂]²⁺ + H₂O.", "ωB97M-V": 46.4, "PBE0-D3(BJ)": 48.7, "r²SCAN-D4": 48.0, "LC-ωPBE-D3(BJ)": 48.8, "CCSD(T)": 49.0}, {"member": "5-aminotetrazolate, as CH₂N₅⁻", "note": "[Au(H₂O)₄]³⁺ + CH₂N₅⁻ ⇌ [Au(CH₃N₅)(OH)(H₂O)₂]²⁺ + H₂O.", "ωB97M-V": 38.3, "PBE0-D3(BJ)": 41.3, "r²SCAN-D4": 40.8, "LC-ωPBE-D3(BJ)": 40.8, "CCSD(T)": 39.8}, {"member": "acetate, as C₂H₃O₂⁻", "note": "[Au(H₂O)₄]³⁺ + C₂H₃O₂⁻ ⇌ [Au(C₂H₄O₂)(OH)(H₂O)₂]²⁺ + H₂O.", "ωB97M-V": 27.3, "PBE0-D3(BJ)": 29.1, "r²SCAN-D4": 30.2, "LC-ωPBE-D3(BJ)": 27.2, "CCSD(T)": 29.6}, {"member": "acetylacetonate, as C₅H₇O₂⁻", "note": "[Au(H₂O)₄]³⁺ + C₅H₇O₂⁻ ⇌ [Au(C₅H₇O₂)(H₂O)₃]²⁺ + H₂O. Its record lists a doubt.", "ωB97M-V": 48.1, "PBE0-D3(BJ)": 48.7, "r²SCAN-D4": 46.9, "LC-ωPBE-D3(BJ)": 49.0, "CCSD(T)": 51.7}, {"member": "benzotriazole, as C₆H₄N₃⁻", "note": "[Au(H₂O)₄]³⁺ + C₆H₄N₃⁻ ⇌ [Au(C₆H₅N₃)(OH)(H₂O)₂]²⁺ + H₂O.", "ωB97M-V": 42.3, "PBE0-D3(BJ)": 44.8, "r²SCAN-D4": 44.2, "LC-ωPBE-D3(BJ)": 45.0, "CCSD(T)": 44.9}, {"member": "bromide, as Br⁻", "note": "[Au(H₂O)₄]³⁺ + Br⁻ ⇌ [AuBr(H₂O)₃]²⁺ + H₂O.", "ωB97M-V": 26.8, "PBE0-D3(BJ)": 28.2, "r²SCAN-D4": 27.5, "LC-ωPBE-D3(BJ)": 26.6, "CCSD(T)": 31.5}, {"member": "chloride, as Cl⁻", "note": "[Au(H₂O)₄]³⁺ + Cl⁻ ⇌ [AuCl(H₂O)₃]²⁺ + H₂O.", "ωB97M-V": 27.2, "PBE0-D3(BJ)": 28.5, "r²SCAN-D4": 28.1, "LC-ωPBE-D3(BJ)": 27.3, "CCSD(T)": 31.4}, {"member": "glycinate, as C₂H₄NO₂⁻", "note": "[Au(H₂O)₄]³⁺ + C₂H₄NO₂⁻ ⇌ [Au(C₂H₅NO₂)(OH)(H₂O)₂]²⁺ + H₂O. Its record lists a doubt.", "ωB97M-V": 42.6, "PBE0-D3(BJ)": 44.5, "r²SCAN-D4": 44.4, "LC-ωPBE-D3(BJ)": 43.1, "CCSD(T)": 47.0}, {"member": "imidazole, as C₃H₃N₂⁻", "note": "[Au(H₂O)₄]³⁺ + C₃H₃N₂⁻ ⇌ [Au(C₃H₄N₂)(OH)(H₂O)₂]²⁺ + H₂O.", "ωB97M-V": 54.5, "PBE0-D3(BJ)": 56.6, "r²SCAN-D4": 56.0, "LC-ωPBE-D3(BJ)": 57.1, "CCSD(T)": 57.8}, {"member": "nitrate, as NO₃⁻", "note": "[Au(H₂O)₄]³⁺ + NO₃⁻ ⇌ [Au(NO₃)(H₂O)₃]²⁺ + H₂O.", "ωB97M-V": 10.5, "PBE0-D3(BJ)": 11.4, "r²SCAN-D4": 14.3, "LC-ωPBE-D3(BJ)": 9.8, "CCSD(T)": 14.6}, {"member": "pyrazole, as C₃H₃N₂⁻", "note": "[Au(H₂O)₄]³⁺ + C₃H₃N₂⁻ ⇌ [Au(C₃H₄N₂)(OH)(H₂O)₂]²⁺ + H₂O.", "ωB97M-V": 52.0, "PBE0-D3(BJ)": 54.1, "r²SCAN-D4": 53.4, "LC-ωPBE-D3(BJ)": 54.4, "CCSD(T)": 54.5}], "agreement": {"margin": 0.5, "all methods": {"on_each_member's_sign": {"agree": 11, "disagree": 0}, "on_each_pair's_order": {"agree": 50, "disagree": 4, "too_close_to_tell": 1}}, "PBE0-D3(BJ) against ωB97M-V": {"on_each_member's_sign": {"agree": 11, "disagree": 0}, "on_each_pair's_order": {"agree": 50, "disagree": 0, "too_close_to_tell": 5}, "mean_difference": 1.81, "mean_absolute_difference_as_percent_of_the_mean_size": 4.8, "mean_absolute_difference_in_changes_between_members_as_percent_of_their_mean_size": 5.4}, "r²SCAN-D4 against ωB97M-V": {"on_each_member's_sign": {"agree": 11, "disagree": 0}, "on_each_pair's_order": {"agree": 50, "disagree": 1, "too_close_to_tell": 4}, "mean_difference": 1.62, "mean_absolute_difference_as_percent_of_the_mean_size": 4.9, "mean_absolute_difference_in_changes_between_members_as_percent_of_their_mean_size": 9.4}, "LC-ωPBE-D3(BJ) against ωB97M-V": {"on_each_member's_sign": {"agree": 11, "disagree": 0}, "on_each_pair's_order": {"agree": 50, "disagree": 0, "too_close_to_tell": 5}, "mean_difference": 1.19, "mean_absolute_difference_as_percent_of_the_mean_size": 3.6, "mean_absolute_difference_in_changes_between_members_as_percent_of_their_mean_size": 10.0}, "CCSD(T) against ωB97M-V": {"on_each_member's_sign": {"agree": 11, "disagree": 0}, "on_each_pair's_order": {"agree": 51, "disagree": 0, "too_close_to_tell": 4}, "mean_difference": 3.25, "mean_absolute_difference_as_percent_of_the_mean_size": 8.6, "mean_absolute_difference_in_changes_between_members_as_percent_of_their_mean_size": 7.9}}}, {"quantity": "the product's shortest bond from the centre to that ligand, in Å", "methods_and_checks": ["B3LYP-D4 in C-PCM water, with no outer waters. Each species' form was chosen by ωB97M-V, allowing for outer waters, and so needn't be its lowest without them, or in another method."], "members": [{"member": "1,2,4-triazole, as C₂H₂N₃⁻", "note": "In [Au(C₂H₃N₃)(OH)(H₂O)₂]²⁺.", "B3LYP-D4": 1.986}, {"member": "5-aminotetrazolate, as CH₂N₅⁻", "note": "In [Au(CH₃N₅)(OH)(H₂O)₂]²⁺.", "B3LYP-D4": 1.993}, {"member": "acetate, as C₂H₃O₂⁻", "note": "In [Au(C₂H₄O₂)(OH)(H₂O)₂]²⁺.", "B3LYP-D4": 1.997}, {"member": "acetylacetonate, as C₅H₇O₂⁻", "note": "In [Au(C₅H₇O₂)(H₂O)₃]²⁺.", "B3LYP-D4": 2.083}, {"member": "benzotriazole, as C₆H₄N₃⁻", "note": "In [Au(C₆H₅N₃)(OH)(H₂O)₂]²⁺.", "B3LYP-D4": 1.986}, {"member": "bromide, as Br⁻", "note": "In [AuBr(H₂O)₃]²⁺.", "B3LYP-D4": 2.414}, {"member": "chloride, as Cl⁻", "note": "In [AuCl(H₂O)₃]²⁺.", "B3LYP-D4": 2.27}, {"member": "glycinate, as C₂H₄NO₂⁻", "note": "In [Au(C₂H₅NO₂)(OH)(H₂O)₂]²⁺.", "B3LYP-D4": 2.029}, {"member": "imidazole, as C₃H₃N₂⁻", "note": "In [Au(C₃H₄N₂)(OH)(H₂O)₂]²⁺.", "B3LYP-D4": 1.979}, {"member": "nitrate, as NO₃⁻", "note": "In [Au(NO₃)(H₂O)₃]²⁺.", "B3LYP-D4": 1.979}, {"member": "pyrazole, as C₃H₃N₂⁻", "note": "In [Au(C₃H₄N₂)(OH)(H₂O)₂]²⁺.", "B3LYP-D4": 1.99}]}]}